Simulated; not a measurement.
{"property": "how strain changes a point defect's energies", "host": "fcc Ag", "formula": "Ag", "defect": "Li on a site of Ag", "symbol": "Li_Ag", "method": "Plane-wave PAW DFT, in a supercell of 108 sites with 6×6×6 k-points, Methfessel–Paxton smearing of 0.2 eV and the defect's own symmetry, at 0 K and without vibrations, dispersion or spin–orbit coupling. It started on that site and was rattled and relaxed, and no other site was searched. PBEsol relaxed the atoms to 0.005 eV/Å without strain, and to 0.01 at each strain of the series. r²SCAN and RPBE each moved the atoms again, without strain. Each method has its own lattice and elastic constants, and its cutoff's middle is 390 eV in PBEsol, 450 eV in r²SCAN and 390 eV in RPBE. Each relaxed cell was searched for lower electronic states of that symmetry. A strained one starts from the unstrained structure and magnetic order, so another form may come lower under strain. Dipoles come from the stress less the perfect supercell's, averaged over the defect's own symmetry.", "known_error": "On about 4×4×4 k-points the main method (PBEsol, or RPBE in Fe, Co and Ni) missed 63 measured volumes of solutes and vacancies in elemental metals by just over 25% of their mean size on average, with every clear sign right, which narrowly fails a mark that was set beforehand. It was worst in iron and for both vacancies that were checked, whose contractions came out about twice the measured ones. No compound was checked. The series' departures from straight lines depend on the k-mesh, and are unsure.", "definitions": "Strain and stress are positive in tension. The conventional cell's a lies along x and its b in the plane of x and y, and tensors are listed as xx, yy, zz, yz, xz and xy. The elastic dipole is minus the formation energy's slope in the strain, with the atoms' chemical potentials fixed. The relaxation volume is that energy's slope in the pressure, where 1 Å³ is 6.24 meV/GPa. It's the crystal's change of volume at a fixed number of sites. An atom's listed neighbours are only its nearest, and may leave out bonds that are over about a tenth longer. Under biaxial strain the crystal is a film on the named plane with a free face, and under uniaxial stress a bar along the named direction with free sides, both by linear elasticity.", "notes": ["In this host even 6×6×6 k-points leave a solute's relaxation volume somewhat uncertain. "], "host_crystal": {"space_group": "Fm-3m", "a_b_c_Å": {"PBEsol": [4.054, 4.054, 4.054], "r²SCAN": [4.105, 4.105, 4.105], "RPBE": [4.211, 4.211, 4.211]}, "volume_per_atom_Å3": {"PBEsol": 16.65, "r²SCAN": 17.29, "RPBE": 18.67}, "bulk_modulus_GPa": {"PBEsol": 119, "r²SCAN": 103, "RPBE": 74}, "elastic_constants_in_PBEsol_GPa": {"C11": 144, "C12": 106, "C44": 53}}, "structure_in_PBEsol": {"point_group_within_0.04_Å": "m-3m", "in_words": "One Li has 12 Ag at 2.85 Å, and lies on a site of Ag, which in the perfect crystal has 12 neighbours at a mean 2.87 Å.", "nearest_atoms_Å": ["Li 0.00 0.00 0.00", "Ag 0.00 -2.02 2.02", "Ag -2.02 2.02 0.00", "Ag -2.02 0.00 2.02", "Ag 0.00 2.02 2.02", "Ag 2.02 -2.02 0.00", "Ag -2.02 0.00 -2.02", "Ag 0.00 2.02 -2.02", "Ag 2.02 2.02 0.00", "Ag 2.02 0.00 -2.02", "Ag -2.02 -2.02 0.00", "Ag 2.02 0.00 2.02", "Ag 0.00 -2.02 -2.02"]}, "Bader_charges_and_volumes_in_PBEsol": "Li +0.85 e and 3.6 Å³", "elastic_dipole_eV": {"PBEsol": [-1.6, -1.6, -1.6, 0.0, 0.0, 0.0], "r²SCAN": [-1.6, -1.6, -1.6, 0.0, 0.0, 0.0], "RPBE": [-1.1, -1.1, -1.1, 0.0, 0.0, 0.0]}, "relaxation_volume_Å3": {"PBEsol": -2.1, "r²SCAN": -2.4, "RPBE": -2.5}, "slopes_of_the_formation_energy": {"meV_per_%_of_biaxial_strain": {"(1 1 1)": {"PBEsol": 18, "r²SCAN": 17, "RPBE": 13}}, "meV_per_%_of_strain_under_uniaxial_stress": {"[1 0 0]": {"PBEsol": 2, "r²SCAN": 2, "RPBE": 2}}}, "agreement_of_the_methods": "Each of the defect's volumes and slopes has 3 methods. Of the 2 that aren't close to zero, they agree on every sign, and their range is a median 20% of the largest size.", "series_in_PBEsol": {"hydrostatic_pressure": {"volume_change_%": [-1.5, 0.0, 1.5], "pressure_GPa": [1.87, 0.0, -1.7], "defect": {"change_in_formation_energy_meV": [-26, 0, 21], "mean_distance_from_Li_to_its_12_nearest_Ag_Å": [2.834, 2.85, 2.864]}}, "biaxial_strain_on_(1 1 1)": {"strain_%": [-2.0, -1.0, 0.0, 1.0, 2.0], "stress_GPa": [-4.72, -2.18, 0.0, 1.84, 3.35], "volume_change_per_unit_strain": 1.12, "defect": {"change_in_formation_energy_meV": [-50, -21, 0, 15, 26], "mean_distance_from_Li_to_its_12_nearest_Ag_Å": [2.823, 2.836, 2.85, 2.861, 2.875]}}, "uniaxial_stress_along_[1 0 0]": {"strain_%": [-1.0, 0.0, 1.0], "stress_GPa": [-0.51, 0.0, 0.56], "volume_change_per_unit_strain": 0.15, "defect": {"change_in_formation_energy_meV": [-3, 0, 2], "mean_distance_from_Li_to_its_12_nearest_Ag_Å": [2.848, 2.85, 2.851]}}}, "run_times": ["PBEsol relaxation, in the DFT code (108 atoms): 73 s on 16 vCPUs (AMD EPYC).", "PBEsol relaxation and search for lower states of the perfect supercell, in the DFT code (108 atoms): 148 s on 16 vCPUs (AMD EPYC).", "PBEsol relaxation and search for lower states, in the DFT code (108 atoms): 211 s on 16 vCPUs (AMD EPYC).", "PBEsol relaxations and searches for lower states under strain of the perfect supercell, in the DFT code, 2 runs (108 atoms): 435 to 941 s each on 16 vCPUs (AMD EPYC).", "PBEsol relaxations and searches for lower states under strain, in the DFT code, 2 runs (108 atoms): 691 to 710 s each on 16 vCPUs (AMD EPYC, Intel Xeon).", "PBEsol relaxations and searches for lower states under strain of the perfect supercell, in the DFT code, in which at least one calculation stopped for want of memory (108 atoms): 2,046 s on 16 vCPUs (AMD EPYC).", "PBEsol relaxations and searches for lower states under strain of the perfect supercell, in the DFT code (108 atoms): 1,536 s on 32 vCPUs (Intel Xeon).", "PBEsol relaxations and searches for lower states under strain, in the DFT code, in which at least one calculation stopped for want of memory (108 atoms): 350 s on 16 vCPUs (AMD EPYC).", "PBEsol relaxations and searches for lower states under strain, in the DFT code (108 atoms): 1,218 s on 32 vCPUs (AMD EPYC).", "r²SCAN relaxation and search for lower states of the perfect supercell, in the DFT code (108 atoms): 431 s on 16 vCPUs (AMD EPYC).", "r²SCAN relaxation and search for lower states, in the DFT code (108 atoms): 600 s on 16 vCPUs (Intel Xeon).", "RPBE relaxation and search for lower states of the perfect supercell, in the DFT code (108 atoms): 187 s on 16 vCPUs (AMD EPYC).", "RPBE relaxation and search for lower states, in the DFT code (108 atoms): 294 s on 16 vCPUs (Intel Xeon)."]}